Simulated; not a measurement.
{"formula": "K2NaLaBr6", "space_group": "P2_1/c", "property": "Bader charges", "method": {"name": "r²SCAN+rVV10, with Bader's analysis of the density", "program": "our DFT code", "known_error": "In our tests on over 100 crystals, our DFT code's and VASP's mean charges of an element differed by 0.01 e in the median, and by about 0.3 e at most, in perchlorates, where our DFT code's match a calculation with all the electrons."}, "notes": ["A Bader charge is not an oxidation state: in a salt it's usually smaller, and in an alloy it also counts how the atoms share the space.", "Our own script averages the atoms' charges, and gives any maximum of the density on a bond between two like atoms of a non-metal or metalloid to those atoms.", "The remaining notes are on the crystal's structure and ground state.", "The gap of a halide in r²SCAN+rVV10 is typically 25 to 35% too narrow, by our tests."], "structure": {"cell": {"a": 7.494, "b": 8.16, "c": 13.121, "beta": 123.16}, "sites": [["K", "4e", 0.2098, 0.0907, 0.7459], ["Na", "2a", 0, 0, 0], ["La", "2d", 0.5, 0, 0.5], ["Br", "4e", 0.1213, 0.1888, 0.4408], ["Br", "4e", 0.2586, 0.6925, 0.4385], ["Br", "4e", 0.3721, 0.0375, 0.2468]], "relaxed_in": "r²SCAN+rVV10", "starting_structure": "a calculated one from the Alexandria database"}, "values": {"mean_charges_e": {"K": 0.86, "Na": 0.88, "La": 2.01, "Br": -0.77}, "mean_basin_volumes_Å3": {"K": 22.2, "Na": 9.5, "La": 21.5, "Br": 43.4}}, "ground_state": {"method": "r²SCAN+rVV10", "program": "our DFT code", "energy_above_hull_meV_per_atom": 43, "magnetic_order": "none"}, "run_times": {"this_property": ["Our DFT code, r²SCAN+rVV10 single point with Bader charges (20 atoms, 60 k-points): 9 s on 16 vCPUs (AMD EPYC)."]}}